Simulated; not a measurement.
{"title": "PH₃(g) → PH₂* + H*, at two bonded surface atoms (bare Ga and bare Sb) on GaSb(110)", "sort": "dissociative adsorption", "process": "epitaxy on GaSb from the vapour, or its doping, pretreatment or contamination", "equation": "PH₃(g) → PH₂* + H*", "surface": "GaSb(110): unreconstructed, and the face of cleavage rather than the usual one of growth. It is clean. The site is two bonded surface atoms (Ga and Sb), which are bare. In the equation, * marks a group on the surface.", "molecules": ["phosphine"], "series": [{"series": "dissociative adsorption, as the crystal changes (reaction: PH₃(g) → PH₂* + H*; face: (110); cover of the other sites: none; site: two bonded surface atoms)", "what_changes": "the crystal", "here": "GaSb, at two bonded surface atoms (bare Ga and bare Sb)"}, {"series": "dissociative adsorption, as the reaction changes (crystal: GaSb; face: (110); cover of the other sites: none; at two bonded surface atoms (bare Ga and bare Sb))", "what_changes": "the reaction", "here": "PH₃(g) → PH₂* + H*"}], "method": {"slab": "The slab has 5 atomic layers, and was built at the bulk's r²SCAN+rVV10 lattice constants. Its lowest layer is held, as is the underside's ending of H. The top's reconstruction and cover were chosen, and weren't tested against others. For this record DFT relaxed all but the 24 held atoms of the slab's 72 (Ga₃₀Sb₃₀H₁₂), in a periodic cell of 12.95 by 12.21 Å at 90° (1.58 nm²) that is 25 Å high.", "dft": "Plane-wave PAW DFT in our DFT code, with a cutoff of 510 eV (around which the plane waves fade out), a 2×2 mesh of k-points shifted from Γ by 0.5 and 0.5 of a step, Gaussian smearing of 0.02 eV and a dipole correction. Each gas is one molecule in a box, at the same cutoff. Structures were converged on r²SCAN+rVV10's own forces, to 0.03 eV/Å unless a doubt says otherwise, by our optimiser, in which a learned potential only chooses the next point. Each energy is then a single point with a search for lower electronic states, magnetic ones included. The values in HSE06-D3(BJ), rev-vdW-DF2, RPBE and ωB97M-V are such single points on r²SCAN+rVV10's structures, and not those methods' own minima or saddles. RPBE has no dispersion term, so can put a state that dispersion binds, as it does a large adsorbed molecule, far too high.", "search": "Paths were searched with the potential PET-MAD (PET-MAD-S 1.6, learned from r²SCAN without spin), with D3(BJ) added. From 2 choices of reacting atoms it relaxed 103 poses with the bonds half made, tried to climb from 15 of them to saddles, and drove the bonds from 10 other starts, and found 12 paths, repeats included. The choices were of these sorts: PH₂ goes to the Ga atom and H to the Sb atom; PH₂ goes to the Sb atom and H to the Ga atom. 5 of the lowest paths were then tried in DFT. The record gives one that runs downhill from the gas if there is one, and otherwise the lowest, preferring those without side reactions. Each saddle has a negative curvature in DFT, and was followed down on both sides. A lower path, or another reaction altogether, may exist. Any barrier between the gas and the path's start wasn't searched for in DFT.", "zero_point_terms": "They are harmonic, from the vibrations of 10 atoms at and around the reacting bonds, with all the others held. Each is for r²SCAN+rVV10's own states, and needn't suit a method whose value is between others.", "warnings": "The optimiser's points go through the program's interface for dynamics, which can warn of a trajectory's energy whenever the search jumps to an unrelated structure. A real change of electronic state at a given structure shows against its single point, and is then listed as a doubt."}, "known_errors": ["This sort of step missed our check against measurements. Against 3 measured activation energies of hydrides' and HCl's sticking on Si(001) and Ge(001), with zero-point terms added and the lowest of our mechanisms for each, r²SCAN+rVV10 was off by 0.33 eV on average (98% of their mean size), and too low in each. On the same structures the error was 0.26 eV (77%) in HSE06-D3(BJ), 0.21 eV (62%) in rev-vdW-DF2, 0.19 eV (57%) in RPBE. An apparent activation energy of sticking is only a rough measure of the saddle's energy from the gas.", "In 94 random steps of this kind, a second search with two to four times the tries found a path more than 0.1 eV lower, or one with no barrier, in 6, where barriers averaged 1.0 eV. Six slower ones hadn't ended, and neither search can find a mechanism that wasn't among its routes.", "On our structures, mostly of non-metals, VASP's single points repeated 133 of r²SCAN+rVV10's barriers to 0.008 eV on average (1% of their mean size), and 159 reaction energies to 0.012 eV (1%). A finer k-mesh moved such values by under 0.01 eV on average (under 1%), and by 0.17 eV at most.", "Energies are electronic ones, extrapolated to no smearing, with no zero-point, thermal or entropy terms and no spin–orbit coupling. They hold for this slab and coverage, and the slab's size wasn't varied for this case."], "reacting_bonds": {"site_and_mechanism": "PH₂ goes to the Ga atom and H to the Sb atom", "bonds_to_form": ["P73–Ga8", "H74–Sb4"], "bonds_to_break": ["P73–H74"]}, "outcome": "One saddle was found on the path.", "values": [{"quantity": "barrier", "definition": "The energy of the saddle less that of the path's start.", "eV": {"r²SCAN+rVV10": 1.44, "HSE06-D3(BJ)": 1.53, "rev-vdW-DF2": 1.32, "RPBE": 1.33, "ωB97M-V": 1.72}, "agreement": "The slab's 4 methods with dispersion span 0.40 eV, or 28% of r²SCAN+rVV10's value.", "zero_point_term_to_add_eV": {"r²SCAN+rVV10": -0.12}}, {"quantity": "saddle's energy from the gas", "definition": "The energy of the saddle less that of the reactants apart. It's negative where the saddle lies below the gas's level.", "eV": {"r²SCAN+rVV10": 0.64, "HSE06-D3(BJ)": 0.57, "rev-vdW-DF2": 0.69, "RPBE": 1.15, "ωB97M-V": 0.95}, "agreement": "The slab's 4 methods with dispersion agree on the sign, and span 0.38 eV, or 59% of r²SCAN+rVV10's value. RPBE, without dispersion, has the same sign as r²SCAN+rVV10.", "zero_point_term_to_add_eV": {"r²SCAN+rVV10": -0.05}}, {"quantity": "reverse barrier", "definition": "The energy of the saddle less that of the path's end.", "eV": {"r²SCAN+rVV10": 0.69, "HSE06-D3(BJ)": 0.73, "rev-vdW-DF2": 0.64, "RPBE": 0.63, "ωB97M-V": 1.0}, "agreement": "The slab's 4 methods with dispersion span 0.36 eV, or 52% of r²SCAN+rVV10's value.", "zero_point_term_to_add_eV": {"r²SCAN+rVV10": -0.04}}, {"quantity": "adsorption energy", "definition": "The energy of the path's start less that of the reactants apart. It's negative where the gas binds, before it reacts. Only places near the reacting sites were searched.", "eV": {"r²SCAN+rVV10": -0.8, "HSE06-D3(BJ)": -0.96, "rev-vdW-DF2": -0.63, "RPBE": -0.19, "ωB97M-V": -0.78}, "agreement": "The slab's 4 methods with dispersion agree on the sign, and span 0.33 eV, or 41% of r²SCAN+rVV10's value. RPBE, without dispersion, has the same sign as r²SCAN+rVV10.", "zero_point_term_to_add_eV": {"r²SCAN+rVV10": 0.07}}, {"quantity": "reaction energy", "definition": "The energy of the path's end less that of the reactants apart. It's negative where the step releases energy. The product is the minimum in which this path ends, and may not be the lowest.", "eV": {"r²SCAN+rVV10": -0.05, "HSE06-D3(BJ)": -0.16, "rev-vdW-DF2": 0.05, "RPBE": 0.51, "ωB97M-V": -0.05}, "agreement": "The slab's 4 methods with dispersion disagree on the sign, and span 0.21 eV. RPBE, without dispersion, has the opposite sign to r²SCAN+rVV10.", "zero_point_term_to_add_eV": {"r²SCAN+rVV10": -0.01}}, {"quantity": "reaction energy to the lowest product found", "definition": "The same equation's energy, to the lowest product of a separate search over sites and conformers, which a learned potential proposed and DFT relaxed. No path to that product was calculated. This case's series take this value. Its route or site, before it relaxed: PH₂ goes to the Sb atom and H to the Ga atom. In it Sb4 is bonded to P73, Ga7, Ga16 and Ga8; Ga8 is bonded to H74, Sb5, Sb20 and Sb4; P73 is bonded to H75, H76 and Sb4; H74 is bonded to Ga8.", "eV": {"r²SCAN+rVV10": -0.42, "HSE06-D3(BJ)": -0.56, "rev-vdW-DF2": -0.29, "RPBE": 0.17, "ωB97M-V": -0.44}, "agreement": "The slab's 4 methods with dispersion agree on the sign, and span 0.27 eV, or 64% of r²SCAN+rVV10's value. RPBE, without dispersion, has the opposite sign to r²SCAN+rVV10."}], "rate_constants": {"about": "log₁₀ of rates in s⁻¹ over one saddle at one site, by harmonic transition-state theory. Each takes its method's energies, and r²SCAN+rVV10's quantum vibrations of the atoms that the zero-point terms cover, with those under 50 cm⁻¹ raised to that. The spread is that of the methods with dispersion. It isn't the whole error, since tunnelling, other paths, anharmonic motion and the other atoms' entropy are left out. None is given where a barrier is too low for the theory, or from a molecule that the method binds by under 3kT. They haven't been checked against measurements, and aren't rates of growth or etching.", "tables": [{"of": "From the gas over the saddle. It's for a free site and an ideal gas at 1 Torr, and holds while adsorbed molecules mostly desorb again. None is given where they would mostly fill the site.", "rates": [{"celsius": 400, "log10_per_second": {"r²SCAN+rVV10": -1.9, "HSE06-D3(BJ)": -1.4, "rev-vdW-DF2": -2.3, "RPBE": -5.7, "ωB97M-V": -4.2}, "spread_in_decades": 2.8}, {"celsius": 550, "log10_per_second": {"r²SCAN+rVV10": -1.0, "HSE06-D3(BJ)": -0.6, "rev-vdW-DF2": -1.3, "RPBE": -4.1, "ωB97M-V": -2.9}, "spread_in_decades": 2.3}, {"celsius": 700, "log10_per_second": {"r²SCAN+rVV10": -0.3, "HSE06-D3(BJ)": 0.0, "rev-vdW-DF2": -0.6, "RPBE": -2.9, "ωB97M-V": -1.9}, "spread_in_decades": 1.9}]}, {"of": "From the path's start over the saddle. The molecule can desorb instead, so this doesn't rank gases by how readily they react.", "rates": [{"celsius": 400, "log10_per_second": {"r²SCAN+rVV10": 2.7, "HSE06-D3(BJ)": 2.1, "rev-vdW-DF2": 3.6, "RPBE": null, "ωB97M-V": 0.6}, "spread_in_decades": 3.0}, {"celsius": 550, "log10_per_second": {"r²SCAN+rVV10": 4.6, "HSE06-D3(BJ)": 4.1, "rev-vdW-DF2": 5.3, "RPBE": null, "ωB97M-V": 2.9}, "spread_in_decades": 2.4}, {"celsius": 700, "log10_per_second": {"r²SCAN+rVV10": 5.9, "HSE06-D3(BJ)": 5.4, "rev-vdW-DF2": 6.5, "RPBE": null, "ωB97M-V": 4.4}, "spread_in_decades": 2.1}]}, {"of": "Backwards from the path's end over the saddle.", "rates": [{"celsius": 400, "log10_per_second": {"r²SCAN+rVV10": 7.7, "HSE06-D3(BJ)": 7.3, "rev-vdW-DF2": 8.1, "RPBE": 8.1, "ωB97M-V": 5.4}, "spread_in_decades": 2.7}, {"celsius": 550, "log10_per_second": {"r²SCAN+rVV10": 8.6, "HSE06-D3(BJ)": 8.3, "rev-vdW-DF2": 8.9, "RPBE": 8.9, "ωB97M-V": 6.7}, "spread_in_decades": 2.2}, {"celsius": 700, "log10_per_second": {"r²SCAN+rVV10": 9.2, "HSE06-D3(BJ)": 9.0, "rev-vdW-DF2": 9.5, "RPBE": 9.5, "ωB97M-V": 7.6}, "spread_in_decades": 1.9}]}]}, "states": {"about": "All of these are r²SCAN+rVV10's, unless a key names another method. An atom's number is its place in the cell, and a bonded neighbour is any atom within about 1.3 times the sum of the covalent radii, which at a saddle can be a mere contact. Energies count from the surface before the step, with any arriving gas far away. An imaginary wavenumber is from DFT's curvature along a direction that the optimiser's model gave, so its size is a lower limit. Stiff vibrations are the harmonic ones above 1300 cm⁻¹, of the atoms around the reacting bonds alone. A slab's gap and edges are those of the whole thin slab at its k-points, surface states and underside included, so they aren't the material's own. Those points omit Γ, so they can overstate even the slab's gap, and serve only to compare states. Where a molecule has no bound empty level, its LUMO is a state of its box. The dipole is the whole cell's, and is positive where its positive end is on top.", "in_order": [{"state": "the surface before the step", "is": "a minimum", "bonded_neighbours_Å": {"Sb4": "Ga7 2.63, Ga8 2.63, Ga16 2.67", "Ga8": "Sb20 2.61, Sb5 2.63, Sb4 2.63"}, "bader_charges_e": {"Sb4": -0.29, "Ga8": 0.33}, "gap_eV": {"r²SCAN+rVV10": 1.35, "HSE06-D3(BJ)": 1.69}, "band_edges_from_the_vacuum_eV": {"r²SCAN+rVV10": {"highest_filled": -5.06, "lowest_empty": -3.72}, "HSE06-D3(BJ)": {"highest_filled": -5.2, "lowest_empty": -3.51}}, "dipole_e_Å": 0.03}, {"state": "the arriving gas", "is": "a molecule of PH₃", "lengths_Å": {"P73–H74": 1.42}, "stiff_vibrations_per_cm": [2395, 2403, 2405], "bonded_neighbours_Å": {"P73": "H74 1.42, H75 1.42, H76 1.42", "H74": "P73 1.42"}, "bader_charges_e": {"P73": 1.52, "H74": -0.51}, "homo_lumo_gap_eV": {"r²SCAN+rVV10": 6.77, "HSE06-D3(BJ)": 6.92}}, {"state": "the path's start", "is": "a minimum", "energy_eV": -0.8, "lengths_Å": {"P73–Ga8": 2.47, "H74–Sb4": 4.17, "P73–H74": 1.41}, "stiff_vibrations_per_cm": [2410, 2431, 2453], "bonded_neighbours_Å": {"Sb4": "Ga7 2.62, Ga16 2.65, Ga8 2.66", "Ga8": "P73 2.47, Sb20 2.63, Sb5 2.66, Sb4 2.66", "P73": "H76 1.41, H74 1.41, H75 1.41, Ga8 2.47", "H74": "P73 1.41"}, "bader_charges_e": {"Sb4": -0.33, "Ga8": 0.39, "P73": 1.58, "H74": -0.49, "sum over the atoms from the gas": 0.11}, "gap_eV": {"r²SCAN+rVV10": 1.38, "HSE06-D3(BJ)": 1.73}, "dipole_e_Å": 0.39}, {"state": "the saddle", "is": "a saddle", "energy_eV": 0.64, "lengths_Å": {"P73–Ga8": 2.47, "H74–Sb4": 2.07, "P73–H74": 1.99}, "angles_deg": {"H74–P73–Ga8": 44, "P73–H74–Sb4": 166}, "imaginary_wavenumber_per_cm": 682, "stiff_vibrations_per_cm": [2365, 2385], "bonded_neighbours_Å": {"Sb4": "H74 2.07, Ga7 2.63, Ga16 2.67, Ga8 2.94", "Ga8": "H74 1.74, P73 2.47, Sb20 2.60, Sb5 2.61, Sb4 2.94", "P73": "H75 1.42, H76 1.42, Ga8 2.47", "H74": "Ga8 1.74, Sb4 2.07"}, "bader_charges_e": {"Sb4": -0.18, "Ga8": 0.49, "P73": 0.83, "H74": -0.21, "sum over the atoms from the gas": -0.37}, "gap_eV": {"r²SCAN+rVV10": 1.38, "HSE06-D3(BJ)": 1.73}, "dipole_e_Å": 0.07}, {"state": "the path's end", "is": "a minimum", "energy_eV": -0.05, "lengths_Å": {"P73–Ga8": 2.33, "H74–Sb4": 1.77, "P73–H74": 3.39}, "stiff_vibrations_per_cm": [1653, 2359, 2385], "bonded_neighbours_Å": {"Sb4": "H74 1.77, Ga7 2.63, Ga16 2.67", "Ga8": "H74 1.90, P73 2.33, Sb5 2.62, Sb20 2.63", "P73": "H75 1.42, H76 1.42, Ga8 2.33", "H74": "Sb4 1.77, Ga8 1.90"}, "bader_charges_e": {"Sb4": 0.1, "Ga8": 0.56, "P73": 0.73, "H74": -0.38, "sum over the atoms from the gas": -0.66}, "gap_eV": {"r²SCAN+rVV10": 1.39, "HSE06-D3(BJ)": 1.74}, "dipole_e_Å": -0.01, "other_bonds_since_the_reactants": "Ga8–H74 formed, and Sb4–Ga8 parted"}]}, "structures": {"about": "Positions in Å of the reacting groups and the atoms that hold them, with the vacuum along +z. The slab is periodic in its plane, so two bonded atoms may be printed a cell apart. The minima and saddles are r²SCAN+rVV10's.", "the path's start": "Sb4 2.16 4.26 16.28; Sb5 6.47 4.27 16.28; Ga7 0.00 5.56 15.54; Ga8 4.32 5.72 15.74; Ga16 2.15 3.01 13.94; Sb20 4.32 7.54 13.85; P73 4.29 7.05 17.83; H74 3.18 7.85 18.14; H75 5.34 7.95 18.12; H76 4.33 6.22 18.97", "the saddle": "Sb4 2.14 4.23 16.29; Sb5 6.48 4.20 16.30; Ga7 -0.02 5.53 15.55; Ga8 4.53 5.86 15.78; Ga16 2.19 3.03 13.90; Sb20 4.29 7.55 13.82; P73 4.39 7.18 17.86; H74 3.21 5.89 16.91; H75 3.07 7.71 17.90; H76 4.14 6.15 18.81", "the path's end": "Sb4 2.05 4.23 16.22; Sb5 6.47 4.26 16.30; Ga7 -0.11 5.54 15.51; Ga8 4.73 6.21 16.06; Ga16 2.11 2.95 13.88; Sb20 4.37 7.58 13.84; P73 4.25 7.31 18.06; H74 3.09 5.46 15.48; H75 2.86 7.42 17.80; H76 4.11 6.08 18.78"}, "run_times": ["relaxations with the learned potential PET-MAD and D3(BJ) (72 atoms): 19 s on 8 vCPUs (AMD EPYC).", "search for the step's paths with the learned potential PET-MAD and D3(BJ) (76 atoms): 837 s on 16 vCPUs (AMD EPYC).", "r²SCAN+rVV10 relaxation in our DFT code, with the learned potential PET-MAD choosing the steps, 5 runs (72 to 76 atoms): 76 to 284 s each on 16 vCPUs (AMD EPYC, Intel Xeon).", "r²SCAN+rVV10 single point in our DFT code, with a search for lower electronic states, 8 runs (72 to 76 atoms): 115 to 436 s each on 16 vCPUs (AMD EPYC, AMD EPYC 9755, Intel Xeon).", "r²SCAN+rVV10 relaxation of a molecule in our DFT code, with the learned potential PET-MAD choosing the steps, 2 runs (4 atoms): 12 to 22 s each on 8 vCPUs (AMD EPYC).", "r²SCAN+rVV10 single point of a molecule in our DFT code, with a search for lower electronic states (4 atoms): 16 s on 8 vCPUs (AMD EPYC).", "r²SCAN+rVV10 search for saddles and their ends in our DFT code, with the learned potential PET-MAD choosing the steps (76 atoms): 1,214 s on 16 vCPUs (AMD EPYC).", "rev-vdW-DF2 single point of a molecule in our DFT code, with a search for lower electronic states (4 atoms): 9 s on 8 vCPUs (AMD EPYC).", "RPBE single point of a molecule in our DFT code, with a search for lower electronic states (4 atoms): 6 s on 8 vCPUs (AMD EPYC).", "HSE06-D3(BJ) single point of a molecule in our DFT code, with a search for lower electronic states (4 atoms): 10 s on 8 vCPUs (AMD EPYC).", "ωB97M-V single point of a molecule in our DFT code, with a search for lower electronic states (4 atoms): 29 s on 8 vCPUs (AMD EPYC).", "rev-vdW-DF2 single point in our DFT code, with a search for lower electronic states, 2 runs (72 to 76 atoms): 82 to 244 s each on 16 vCPUs (AMD EPYC, Intel Xeon).", "RPBE single point in our DFT code, with a search for lower electronic states, 2 runs (72 to 76 atoms): 97 to 207 s each on 16 vCPUs (Intel Xeon, Intel Xeon 6975P-C).", "HSE06-D3(BJ) single point in our DFT code, with a search for lower electronic states, 2 runs (72 to 76 atoms): 24 to 32 s each on one H100.", "ωB97M-V single point in our DFT code, with a search for lower electronic states, 2 runs (72 to 76 atoms): 67 to 73 s each on one H100.", "rev-vdW-DF2 single points on 3 structures in our DFT code, with a search for lower electronic states (76 atoms): 454 s on 16 vCPUs (Intel Xeon).", "RPBE single points on 3 structures in our DFT code, with a search for lower electronic states (76 atoms): 381 s on 16 vCPUs (Intel Xeon 6975P-C).", "HSE06-D3(BJ) single points on 3 structures in our DFT code, with a search for lower electronic states (76 atoms): 83 s on one H100.", "ωB97M-V single points on 3 structures in our DFT code, with a search for lower electronic states (76 atoms): 251 s on one H100.", "r²SCAN+rVV10 force constants by finite differences in our DFT code, 4 runs (72 to 76 atoms): 1,025 to 2,221 s each on 16 vCPUs (AMD EPYC 9755, Intel Xeon).", "r²SCAN+rVV10 force constants by finite differences in our DFT code (4 atoms): 36 s on 8 vCPUs (AMD EPYC).", "search for the lowest product with the learned potential PET-MAD and D3(BJ) (76 atoms): 318 s on 16 vCPUs (AMD EPYC)."]}